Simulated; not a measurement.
{"formula": "Sr2Bi2Ti2OF2", "space_group": "I4/mmm", "property": "band gap", "method": {"name": "HSE06, without phonons or spin–orbit coupling", "program": "dft", "known_error": "In our tests HSE06 left no gap in two magnets that are measured to have one of about 1 eV or more."}, "notes": ["The calculation keeps the crystal's symmetry, so it could miss a gap that needs orbitals or charges to order, or atoms to pair.", "The remaining notes are on the crystal's structure and ground state.", "Without a U, r²SCAN can turn an insulating oxide or halide with moments into a metal.", "r²SCAN can give a metal moments that are too large, or that the real one lacks, and can choose the wrong order."], "caution": "The crystal's structure or ground state is in some doubt; see the notes after the results.", "values": {"band_gap_eV": 0.0, "sizes_of_the_largest_moments_within_atomic_spheres_μB": {"Ti": 0.67}}, "structure": {"cell": {"a": 4.135, "c": 21.482}, "sites": [["Sr", "4e", 0, 0, 0.1856], ["Bi", "4e", 0, 0, 0.4022], ["Ti", "4c", 0, 0.5, 0], ["O", "2a", 0, 0, 0], ["F", "4d", 0, 0.5, 0.25]], "relaxed_in": "r²SCAN", "starting_structure": "a calculated one from the Materials Project"}, "ground_state": {"method": "r²SCAN", "program": "dft", "energy_above_hull_meV_per_atom": 0, "band_gap_eV": 0.0, "band_gap_with_spin_orbit_eV": 0.0, "magnetic_order": "antiferromagnetic"}, "notes_on_the_results": {"notes": ["The bands touch, cross or nearly do, so any gap is under 0.05 eV.", "The band edges aren't followed once the gap has closed, so how far the bands overlap or have crossed is unknown.", "The remaining notes are on the crystal's structure and ground state.", "In its magnetic order, a distortion strains the crystal by up to 0.8% and shifts atoms by up to 0.06 Å, which is averaged out in the structure that is given.", "Spin–orbit coupling takes the ground state's density of states at the Fermi level from 0.06 to 0.00 per eV per atom."]}, "run_times": {"this_property": ["HSE06 single point with band energies, 2 runs (18 atoms, 64 k-points, bands at 6 k-points, spin-polarised): 8.2 to 17 min each on 32 vCPUs.", "PBEsol+U single point, 2 runs (18 atoms, 10 k-points, spin-polarised): 32 to 34 s each on 4 vCPUs (Intel Xeon).", "PBEsol+U search for the lowest filling of the orbitals (18 atoms, 10 k-points, spin-polarised, light settings): 3.0 min on 4 vCPUs (Intel Xeon).", "Together these used 14 vCPU-hours."]}}